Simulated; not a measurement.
{"formula": "Rb3K2US6", "space_group": "C2/m", "property": "magnetic ground state among collinear orders", "method": {"name": "r²SCAN+rVV10", "program": "dft", "known_error": "On compounds of Ce, Yb and the actinides in our tests, it told rightly whether a magnet has a net moment or is an antiferromagnet in 29 of 41, and gave moments to 30 of 43 that have no magnetic order. Its competing phases and elements may have used any of our builds. Put on one zero, their energies agreed within 0.13 meV per atom in nine of ten, but about one magnetic run in fifty ended in another state."}, "notes": ["The moments are spins alone, and a site's is that within a sphere whose radius is about 0.4 of its atom's shortest bond.", "A label such as S1 counts that element's sites, in the structure's order.", "The values with spin–orbit coupling rest on a further run, with no atom moved and the spins started along c. All the others leave it out.", "r²SCAN+rVV10 can give a metal moments that are too large, or that the real one lacks, and can choose the wrong order."], "caution": "Some of these results are doubtful; see the notes after them.", "structure": {"cell": {"a": 7.694, "b": 13.177, "c": 7.706, "beta": 109.23}, "sites": [["Rb", "2a", 0, 0, 0], ["Rb", "4g", 0, 0.3171, 0], ["K", "4h", 0, 0.1647, 0.5], ["U", "2d", 0, 0.5, 0.5], ["S", "4i", 0.3004, 0, 0.7084], ["S", "8j", 0.2049, 0.3616, 0.7006]], "relaxed_in": "r²SCAN+rVV10", "starting_structure": "a calculated one from the Alexandria database"}, "values": {"magnetic_order": "ferromagnetic", "kind_of_order_is_decided_in_this_method": true, "net_moment_μB_per_formula_unit": 1.0, "magnetisation_T": 0.032, "site_moments_μB": {"U": -0.19, "S1": 0.16, "S2": 0.13}, "spin_polarisation_at_fermi_level_percent": -99, "whole_band_gap_of_the_insulating_spin_eV": 1.54, "with_spin_orbit": {"sizes_of_spin_moments_μB": {"U": 0.17, "S": 0.14}, "net_spin_moment_μB_per_formula_unit": 1.0}, "without_it_on_the_same_k_points": {"sizes_of_spin_moments_μB": {"U": 0.19, "S": 0.14}, "net_spin_moment_μB_per_formula_unit": 1.0}, "list_of_orders": [{"order": "parallel spins", "energy_meV_per_magnetic_atom": 0}, {"order": "spins opposed in all of the U–U pairs at 7.63 Å and none at 7.71 Å", "energy_meV_per_magnetic_atom": 7.2}, {"order": "spins opposed in 3/4 of the U–U pairs at 7.63 Å and none at 7.71 Å", "energy_meV_per_magnetic_atom": 9.2}, {"order": "spins opposed in none of the U–U pairs at 7.63 Å and all at 7.71 Å", "energy_meV_per_magnetic_atom": 10.5}]}, "ground_state": {"method": "r²SCAN+rVV10", "program": "dft", "energy_above_hull_meV_per_atom": 72}, "notes_on_the_results": {"notes": ["By their coarse meshes of k-points, the list's energies can be several meV off.", "The polarisation is averaged over about 0.1 eV, and is negative since it favours the minority spin.", "This is the lowest state found from eight collinear starts. The list's distances and energies, per U, are from rougher runs with fewer k-points, on the structure relaxed from parallel spins. With the full k-points, and relaxed only where that promised a gain, the best other state lies 7.3 meV per U higher. The list leaves out further states, from +10.8 up.", "The ground state's Fermi level lies about 0.1 eV below a gap of about 1.2 eV, with 1 hole between them for every 12 atoms. It is a half-metal, with its gap in the majority spin."]}}